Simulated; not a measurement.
{"formula": "BaAg5Sn2", "space_group": "Immm", "property": "Mössbauer parameters", "of": {"nucleus": "119Sn"}, "method": {"name": "r²SCAN", "program": "dft", "known_error": "In our tests its isomer shifts missed 27 measured ones by 0.12 mm/s on average, and its splittings were typically a quarter off, and too large for tin(II)."}, "notes": ["The parameters are for atoms at rest. Velocities are for the γ ray of 23.87 keV. The splitting has the sign of eQVzz, for the excited level's tabulated quadrupole moment Q of −132 mb (Stone, IAEA, INDC(NDS)-0833, 2021).", "The isomer shift is against CaSnO₃ or SnO₂, from the density at the nucleus by a straight line that is fitted to the measured shifts of 27 sites. How well it ranks similar crystals hasn't been tested.", "Spin–orbit coupling is left out, which can move the gradients at and beside Sn. In our tests it moved some heavy elements' by next to nothing, and Bi's in Bi₂Se₃ by over half."], "structure": {"cell": {"a": 4.631, "b": 7.669, "c": 10.781}, "sites": [["Ba", "2a", 0, 0, 0], ["Ag", "2d", 0.5, 0, 0.5], ["Ag", "8l", 0, 0.1782, 0.3647], ["Sn", "4j", 0.5, 0, 0.249]], "relaxed_in": "r²SCAN", "starting_structure": "a calculated one from the Alexandria database"}, "values": {"sites": {"Sn": {"isomer_shift_mm_per_s": 1.99, "quadrupole_splitting_mm_per_s": 0.77, "Vzz_1e21_V_per_m2": -9.32, "asymmetry": 0.03, "Vzz_axis": "along c (towards a neighbouring Ag)"}}}, "ground_state": {"method": "r²SCAN", "program": "dft", "energy_above_hull_meV_per_atom": 95, "magnetic_order": "none"}, "notes_on_the_results": {"notes": ["By Löwdin's projections, Sn's valence shell holds 1.55 s and 3.24 p electrons, of which the p orbital along the axis of Vzz holds 1.14 electrons, and the two across it 1.05 each on average. These counts move charge from anions to cations, so they compare only between sites with like neighbours, and to about 0.03 electron. In our tests an imbalance of under 0.2 electron followed the gradient poorly. In a few test crystals an s electron was worth about +3.6 mm/s of shift, and a p electron −0.4."]}, "run_times": {"this_property": ["r²SCAN single point with electric field gradients, 2 runs (8 atoms): 16 s (1,080 k-points) and 32 s (2,304 k-points) on 16 vCPUs (AMD EPYC).", "r²SCAN single point (8 atoms, 540 k-points): 34 s on 4 vCPUs (AMD EPYC).", "Together these used 15 vCPU-minutes."]}}